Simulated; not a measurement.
{"formula": "Cs5ClF4", "space_group": "C2/m", "property": "orbital make-up of the electronic states", "method": {"name": "r²SCAN+rVV10, with Löwdin's projections of the states", "program": "our DFT code", "known_error": "In our tests on 61 crystals, our DFT code and VASP agreed within 0.05 eV on a centre and 1 point on a share nine times in ten, but another choice of orbitals often changes a share by 10 to 60% of itself, and typically moves a centre by 0.1 eV, or by 0.3 for an early metal's d and 0.7 for a metal's p."}, "notes": ["Our DFT code projects the states on free atoms' orbitals, made orthogonal by Löwdin's method, and our own script averages over energy, so counts and shares are approximate.", "A shell's centre is the mean energy of the middle 80% of its filled states, over all its element's atoms, and its marks are the means around their 10% and 90% points. Its count includes its share of the bonds, so a formally empty shell has one too.", "What a shell has below the lowest energy that is counted, as in the 2s bands of N, O and F, is left out, so its count can be short.", "Energies are from the valence-band top, and states are counted down to −12 eV, or −17 for Cs 5p. A shell may have gaps between its marks, so its centre is a mean and needn't be a level. Weight in a distant band can pull a mark far out, and the centre too.", "The shares of the highest filled and the lowest empty state are means over any states that are degenerate with them. Those within 0.3 eV can differ, since a flatter band nearby can outweigh that state.", "The empty d shell of Cs isn't projected on, so the other atoms' shares take in part of that weight.", "These states are calculated without spin–orbit coupling, which would split Cs 5p.", "The remaining notes are on the crystal's structure and ground state.", "The gap of a halide in r²SCAN+rVV10 is typically 25 to 35% too narrow, by our tests."], "caution": "Some of these results are doubtful; see the notes after them.", "values": {"filled_shells": {"Cs 5p": {"electrons_per_atom": 5.9, "centre_eV": -5.68, "lower_mark_eV": -6.2, "upper_mark_eV": -5.0}, "Cl 3p": {"electrons_per_atom": 5.8, "centre_eV": -0.23, "lower_mark_eV": -1.1, "upper_mark_eV": -0.1}, "F 2p": {"electrons_per_atom": 5.8, "centre_eV": -0.72, "lower_mark_eV": -1.2, "upper_mark_eV": -0.4}}, "shares_within_0.3_eV_of_the_valence_band_top_percent": {"Cl 3p": 73, "F 2p": 19, "the rest": 7}, "shares_within_0.3_eV_of_the_conduction_band_bottom_percent": {"the rest": 100}, "shares_of_the_highest_filled_state_percent": {"Cl 3p": 92, "F 2p": 5, "the rest": 3}, "shares_of_the_lowest_empty_state_percent": {"the rest": 100}}, "structure": {"cell": {"a": 14.308, "b": 4.309, "c": 10.768, "beta": 119.44}, "sites": [["Cs", "2a", 0, 0, 0], ["Cs", "4i", 0.2076, 0, 0.8233], ["Cs", "4i", 0.3838, 0, 0.6205], ["Cl", "2c", 0, 0, 0.5], ["F", "4i", 0.2044, 0, 0.2847], ["F", "4i", 0.4089, 0, 0.1028]], "relaxed_in": "r²SCAN+rVV10", "starting_structure": "a calculated one from the Alexandria database"}, "ground_state": {"method": "r²SCAN+rVV10", "program": "our DFT code", "energy_above_hull_meV_per_atom": 34, "magnetic_order": "none"}, "notes_on_the_results": {"notes": ["The highest energy at which Cs 5p holds most of the states is −5.21 eV, and the next band begins 4.15 eV above that.", "The rest of the states lies in shells that aren't named, such as most elements' outer s, or in no orbital, as between the atoms. At the conduction-band bottom it is so large that the named shells are a poor description. Most metals' empty p shells aren't projected on, so their neighbours' counts and shares take in part of that weight."]}, "run_times": {"this_property": ["Our DFT code, r²SCAN+rVV10 single point with density of states (10 atoms, 7×7×7 k-mesh, 14×14×14 k-mesh for the density of states): 1.9 min on 16 vCPUs (Intel Xeon)."]}}